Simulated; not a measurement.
{"step": "Ir(acac)3* → Ir(acac)2* + acac*", "covered_by": "B*, 4 in the cell, or 2.2 a nm²", "abbreviations": {"acac": "acetylacetonate, C5H7O2"}, "face": "Ir(211)", "about": "Part of a network of reactions for the thermal atomic layer deposition of Ir on itself. The slab was cut from the crystal at rev-vdW-DF2's lattice (a = 3.859 Å), and is 8.5 Å thick, with its lowest 50% of atoms held. It has (111) terraces three atoms wide, between (100) steps. In rev-vdW-DF2's tests of this slab with Cl, CO and an adatom, a finer k-mesh than the energies' moved an energy of adsorption by up to 0.008 eV (0.4%), a wider cell (where the site was the same) by 0.009 eV (0.5%), and more held layers by 0.02 eV (1.2%), where the percentages are of those energies' mean size.", "method": "Plane-wave PAW DFT in our DFT code. rev-vdW-DF2 made the structures and vibrations, from starts that learned potentials proposed, and r²SCAN+rVV10, optB88-vdW and RPBE are single points on those structures. optB88-vdW is close kin to rev-vdW-DF2, so their agreement shows little. RPBE has no dispersion, so it binds large fragments too weakly, to the slab and to each other. A star marks what is adsorbed. Energies are electronic, with no zero-point energy unless they say so. PET-MAD ran with D3 dispersion. The slab is Ir120, with its lowest 60 atoms held, in a cell of 1.82 nm² by 30 Å, with a dipole correction. Its k-mesh is 2×2 shifted for structures and 2×2 shifted for energies, which are extrapolated from a Gaussian smearing of 0.2 eV. Each energy had a search for lower electronic states. rev-vdW-DF2's also tested for a magnet, and the other methods have spin only where it found one. In a bond or a structure the slab's atoms are marked (s) and the layer's (l), and z is from the slab's highest atom under the layer alone. Atoms count as bonded within 1.22 times the sum of their covalent radii plus 0.1 Å, and hollows of different stacking aren't told apart. Wavenumbers are with the slab held still, so by the reduced mass the stretch of a bond to one of its atoms is too low, by up to about half where that atom is much the lighter. The layer is held still too, so the stretch of a heavy atom's bond to one of its light atoms can be several times too low. The layer serves as the surface. Its atoms stay near their places in the lowest arrangement found in which all touch the slab, and none of the slab's moves by over about 1.8 Å. Each energy is taken against that layer alone. Whatever the equation names is added to the whole layer. Whether such a layer would form, or last at a process's temperature, isn't tested here. Each reactant and product is at its lowest found, in a cell of its own with the whole layer. But Ir(acac)3* was sought by landing the free molecule, so a lower form may lie behind a barrier. A path may pass through such a form, and the values still count from the given one.", "the_layer_alone_in_rev-vdW-DF2": {"copies_by_their_bonds": {"B to 4 Ir": 4}}, "search": "The learned potential PET-MAD began 32 scans, and refined the lowest. DFT tried 2 of its lowest paths, and a lower one may exist. Moves between sites are taken to be faster than the step.", "known_errors": ["Against 15 barriers of small molecules on Ru, Rh, Ir and NiAl, derived from measurements (three are those of functionals that match molecular beams, one of them RPBE), the mean absolute error was 0.41 eV (46% of the mean size) in rev-vdW-DF2, 0.50 (55%) in r²SCAN+rVV10, 0.35 (39%) in optB88-vdW and 0.16 (18%) in RPBE. On average rev-vdW-DF2 put the 7 from the gas 0.56 eV (77%) too low, the 5 splittings on the surface 0.29 eV (31%) too low and the 3 recombinations 0.28 eV (22%) too high. In rev-vdW-DF2, 29 differences between them of over 0.2 eV (0.87 on average) were 58% off, and 86% had the right sign. So rev-vdW-DF2 missed our pass mark (0.2 eV and 25%, with differences under 50% off and 85% right in sign). RPBE met it. Trends between faces are barely tested. No measured case had a halogen, a precursor or a large ligand, or was on Mo or a silicide.", "In all 26 whole reactions that were checked against tabulated enthalpies (of metal halides, carbonyls and RuO₄), all four methods put the way from the gaseous precursor to the film too far uphill, by a mean 1.6 to 1.9 eV a molecule (47% to 57% of the mean size). Their spread doesn't show this error, and how it's shared among the steps is unknown.", "That check is of clean faces. Among spectators only two values were checked, water's binding among O on Ru and CO's barrier to burning among O on Rh (with 0.44 of a layer, against the measured 0.5), and the mean absolute error was 0.18 eV (20% of the mean size) in rev-vdW-DF2, 0.33 (37%) in r²SCAN+rVV10, 0.18 (21%) in optB88-vdW and 0.27 (30%) in RPBE. These are too few for a pass.", "A lower arrangement may exist. A fragment that is no step's reactant has seldom had such a start.", "Of 161 random states and tops on covered faces, a search twice as long from another seed found one lower by over 0.1 eV for 29 (18%), by 1.12 eV at most, and only a higher one for 25. It found one for 1 of the 2 that had none.", "In 14 random cases with no spin in the narrower cells, VASP's r²SCAN+rVV10 gave the saddles' heights over their two ends within 0.008 eV of this program's on average (1.0% of their mean size), and 0.04 eV at worst."], "outcome": "The top is a saddle that was converged on DFT's forces, with a negative curvature along its mode. DFT relaxations from its two sides gave the structures before and after it. Those could stop at 0.05 eV/Å, so either may be a shelf and no true minimum. It's the highest point of a path of several stages, not all of which DFT followed. The reactants are still whole on both sides of this saddle, so it only changes how they're bound. A further search went on from there towards the products, and its top lies 0.09 eV lower in rev-vdW-DF2.", "top_above_the_reactants_eV": {"covered": {"rev-vdW-DF2": 0.67, "r²SCAN+rVV10": 0.77, "optB88-vdW": 0.73, "RPBE": 1.12, "range": "0.45 eV, 55% of their mean size (0.10 eV without RPBE)"}, "clean": {"rev-vdW-DF2": 1.22, "r²SCAN+rVV10": 1.22, "optB88-vdW": 1.21, "RPBE": 1.51}}, "top_above_the_free_molecule_eV": {"covered": {"rev-vdW-DF2": -2.32, "r²SCAN+rVV10": -2.95, "optB88-vdW": -2.35, "RPBE": 1.07, "range": "4.02 eV, 185% of their mean size (0.63 eV without RPBE)", "signs": "differ, but only by RPBE's"}, "clean": {"rev-vdW-DF2": -2.01, "r²SCAN+rVV10": -2.77, "optB88-vdW": -2.12, "RPBE": 1.17}}, "rise_of_the_top_from_the_clean_face_eV": {"rev-vdW-DF2": -0.31, "r²SCAN+rVV10": -0.18, "optB88-vdW": -0.23, "RPBE": -0.11, "range": "0.20 eV, 96% of their mean size (0.13 eV without RPBE)", "signs": "agree"}, "rates": {"about": "By transition-state theory, at kT/h over the highest in free energy of the top and the two sides, with no tunnelling, diffusion or count of equivalent paths. Where two fragments meet, a constant is per site, and is to be multiplied by both coverages. The adsorbate's atoms vibrate harmonically on a rigid slab, with imaginary modes and those under 50 cm⁻¹ raised to that, which understates the entropy of what is loosely bound. They leave out the layer's own vibrations and the entropy of its arrangements. The products apart have no energy here, so no rise to them is counted.", "°C": [200, 300, 400], "forward": {"rev-vdW-DF2_zero_point_change_to_the_top_eV": -0.08, "rev-vdW-DF2_prefactor_over_the_top_at_300_°C_per_s": "9.6e+11", "log10_rate_constant_per_s": {"rev-vdW-DF2": [5.6, 6.7, 7.5], "r²SCAN+rVV10": [4.6, 5.9, 6.8], "optB88-vdW": [5.1, 6.3, 7.1], "RPBE": [0.8, 2.8, 4.2], "range": [4.8, 3.9, 3.3], "range_without_RPBE": [1.0, 0.8, 0.7]}}, "from_the_gas": {"about": "Of an ideal gas that is trapped at every collision, and then either leaves or takes this step, on 15 sites a nm².", "collisions_per_site_and_s_at_10_Pa": [3600.0, 3300.0, 3100.0], "log10_chance_per_collision": {"rev-vdW-DF2": [0.0, 0.0, 0.0], "r²SCAN+rVV10": [0.0, 0.0, 0.0], "optB88-vdW": [0.0, 0.0, 0.0], "RPBE": [-20.3, -18.4, -17.0], "range": [20.3, 18.4, 17.0], "range_without_RPBE": [0.0, 0.0, 0.0]}}}, "in_rev-vdW-DF2": {"apart": {"Ir(acac)3*": "C to 1 Ir (×3); O to 1 Ir"}, "along_the_path": {"before": {"eV_against_the_top_on_the_structures_mesh": -0.38, "parting_Ir1–O29_Å": 2.01, "bonded": "C to 1 Ir (×3); O to 1 Ir; H to 1 Ir; O to 1 B"}, "top": {"eV_against_the_top_on_the_structures_mesh": 0.0, "parting_Ir1–O29_Å": 2.01, "bonded": "C to 1 Ir (×4); O to 1 Ir; O to 1 B"}, "after": {"eV_against_the_top_on_the_structures_mesh": -0.19, "parting_Ir1–O29_Å": 2.0, "bonded": "Ir to 1 Ir; C to 1 Ir (×4); O to 1 Ir; O to 1 B"}}, "at_the_top": {"bonds_to_the_slab_Å": {"C20–Ir(s)": [2.16], "O21–Ir(s)": [2.11], "C22–Ir(s)": [2.18], "C34–Ir(s)": [2.36], "C36–Ir(s)": [2.19], "O43–B(l)": [1.49]}, "own_bonds_Å": {"C2–C6": 1.5, "Ir1–O7": 2.02, "C6–O7": 1.28, "C6–C8": 1.41, "C8–C10": 1.4, "C10–C11": 1.5, "Ir1–O15": 1.99, "C10–O15": 1.29, "C16–C20": 1.51, "Ir1–O21": 2.02, "C20–O21": 1.4, "C20–C22": 1.45, "C22–C24": 1.45, "C24–C25": 1.5, "Ir1–O29": 2.01, "C24–O29": 1.27, "C30–C34": 1.51, "Ir1–O35": 2.0, "C34–O35": 1.31, "C34–C36": 1.49, "C36–C38": 1.43, "C38–C39": 1.46, "C38–O43": 1.34}, "bader_charge_e": -0.42, "bader_charges_e": {"Ir1": 1.45, "C2": 0.02, "C6": 0.74, "O7": -1.06, "C8": -0.04, "C10": 0.69, "C11": 0.03, "O15": -1.0, "C16": 0.04, "C20": 0.42, "O21": -0.95, "C22": -0.1, "C24": 0.78, "C25": 0.0, "O29": -1.06, "C30": 0.03, "C34": 0.66, "O35": -1.04, "C36": -0.11, "C38": 0.63, "C39": 0.01, "O43": -1.28}, "work_function_eV": {"the_layer_alone": 5.61, "with_it": 3.72}, "wavenumbers_cm-1": "118i 10i 40 45 53 69 77 80 89 94 100 113 118 128 140 169 186 194 201 206 216 219 226 235 247 252 257 267 272 286 292 306 308 351 364 392 400 423 434 456 465 475 500 508 529 533 592 625 636 642 647 671 682 691 776 790 807 842 884 890 891 926 943 947 970 981 986 995 999 1004 1009 1014 1014 1017 1019 1098 1128 1183 1189 1200 1237 1261 1267 1295 1303 1336 1343 1345 1347 1349 1351 1380 1394 1397 1400 1402 1405 1417 1419 1420 1422 1424 1428 1440 1451 1482 1512 1530 2517 2899 2915 2917 2930 2953 2957 2979 2981 2987 2990 3010 3013 3015 3018 3034 3043 3056 3057 3065 3114", "structure_Å": "Ir1 0.00 0.00 3.00; C2 2.41 1.99 5.93; H3 3.36 1.90 5.38; H4 2.06 3.03 5.81; H5 2.58 1.80 7.00; C6 1.39 1.06 5.34; O7 1.27 1.16 4.06; C8 0.67 0.19 6.17; H9 0.89 0.23 7.23; C10 -0.32 -0.72 5.78; C11 -1.03 -1.57 6.81; H12 -0.65 -1.38 7.82; H13 -0.91 -2.63 6.57; H14 -2.11 -1.35 6.78; O15 -0.73 -0.96 4.58; C16 -2.53 -3.14 2.48; H17 -2.50 -4.23 2.36; H18 -3.38 -2.75 1.89; H19 -2.69 -2.87 3.53; C20 -1.24 -2.51 2.02; O21 -1.34 -1.11 1.98; C22 0.03 -3.15 2.32; H23 -0.05 -4.20 2.61; C24 1.31 -2.56 2.63; C25 2.52 -3.44 2.70; H26 3.26 -3.10 1.95; H27 2.29 -4.49 2.51; H28 2.99 -3.33 3.69; O29 1.51 -1.33 2.89; C30 -2.95 3.10 2.79; H31 -3.82 2.49 2.51; H32 -3.03 4.07 2.28; H33 -2.97 3.25 3.89; C34 -1.67 2.38 2.44; O35 -1.53 1.28 3.14; C36 -0.53 3.19 1.93; H37 -0.69 4.27 2.09; C38 0.84 2.82 2.03; C39 1.88 3.73 2.48; H40 1.52 4.48 3.20; H41 2.24 4.30 1.57; H42 2.76 3.19 2.85; O43 1.27 1.65 1.52; Ir(s) -0.31 -3.07 0.16; Ir(s) -0.80 -0.43 0.05; Ir(s) -1.34 2.30 0.10; B(l) 0.60 1.27 0.25"}}, "notes": ["Ir(acac)3* is taken as it lands from the gas, with no full bond from its Ir to the slab. A form with one may be much lower, and may be the one in which it lands on another face.", "On the clean face, the reactants are still whole on both sides of the saddle, so it only changes how they're bound."], "run_times": ["a search for a fragment's layers with the learned potential PET-MAD (163 atoms): 7,019 s on 16 vCPUs (AMD EPYC).", "anneals by molecular dynamics, and relaxations with a learned potential, and not DFT (124 atoms): 29 s on one shared H100.", "relaxations with a learned potential, and not DFT (124 atoms): 1 s on one shared H100.", "rev-vdW-DF2 relaxation of a slab in our DFT code, 4 runs (124 atoms): 175 to 586 s each on 16 vCPUs (AMD EPYC, Intel Xeon).", "rev-vdW-DF2 single point on a slab in our DFT code, with a search for lower electronic states, 4 runs (124 to 167 atoms): 200 to 3,041 s each on 16 vCPUs (AMD EPYC, Intel Xeon).", "a search for a fragment's poses with the learned potential PET-MAD (167 atoms): 3,929 s on 16 vCPUs (AMD EPYC).", "a search for a step's saddles with the learned potential PET-MAD, 2 runs (167 atoms): 4,536 to 5,748 s each on 16 vCPUs (AMD EPYC, Intel Xeon).", "rev-vdW-DF2 search for a saddle and its ends in our DFT code, with the learned potential PET-MAD choosing the steps, 2 runs (167 atoms): 3,632 to 4,323 s each on 16 vCPUs (AMD EPYC, Intel Xeon).", "r²SCAN+rVV10 single point on a slab in our DFT code, with a search for lower electronic states, 2 runs (124 to 167 atoms): 767 to 1,409 s each on 16 vCPUs (Intel Xeon).", "optB88-vdW single point on a slab in our DFT code, with a search for lower electronic states, 2 runs (124 to 167 atoms): 262 to 479 s each on 16 vCPUs (Intel Xeon).", "RPBE single point on a slab in our DFT code, with a search for lower electronic states, 2 runs (124 to 167 atoms): 88 to 145 s each on 16 vCPUs (AMD EPYC, Intel Xeon).", "rev-vdW-DF2 force constants of an adsorbate by finite differences in our DFT code, 8 runs (167 atoms): 1,439 to 3,725 s each on 16 vCPUs (AMD EPYC, Intel Xeon)."]}